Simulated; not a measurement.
{"formula": "MnAmSbO6", "space_group": "P-31c", "property": "relaxed structure and formation energy", "method": {"name": "r²SCAN+U (U = 1.7 eV on Mn)", "program": "dft", "known_error": "On oxides and halides with a U in our tests, it missed measured formation enthalpies by 0.03 eV per atom and volumes by 1% on average."}, "notes": ["DFT took every step of the relaxation. No distortion of lower symmetry was looked for, except any that an order of spins or orbitals brings, so the crystal may be unstable against one.", "The values with spin–orbit coupling rest on a further run, with no atom moved and the spins started along c. All the others leave it out. With Pa to Cm we haven't tested the coupling's effect on the formation energy against measurement, and it can differ much between functionals and between programs.", "The hull is built from a list of measured and predicted phases of these elements, in the same method. Most of those were relaxed by a learned potential and then loosely by DFT, which in a few left the potential's cell as it was.", "The energies of the metals with a U, and of O₂, F₂ and Cl₂, each have a shift that is fitted to measured formation enthalpies.", "The density takes Am's mass number as 243.", "Our list of phases has no other structure of this formula, so none was compared.", "Nearly all the compounds of Am from which the hull is built are copies of like elements' compounds, so a missing competing phase is likelier than usual.", "A partly filled 5f shell has several states in r²SCAN, and a calculation can end in one that is up to 0.1 eV per atom above the lowest, with another gap and another ranking of the magnetic orders. In our tests against measurement, r²SCAN bound trivalent americium too weakly, by about 0.8 eV for each Am atom, and tetravalent by 0.4. So it can make americium divalent where it really isn't.", "The moments on americium are the spins alone, without the orbital moment. In trivalent americium, the usual kind, the orbital moment cancels the spin, so americium may really have no moment.", "Americium has no stable isotope, so this crystal is radioactive.", "Its two gaps alone don't show whether spin–orbit coupling has inverted the bands.", "With spin–orbit coupling a gap in r²SCAN+U is usually too narrow, unless the bands are inverted, so it needn't be nearer the real one than the gap without.", "r²SCAN+U can choose the wrong magnetic order, or give one to a crystal that really has none."], "caution": "Some of these results are doubtful; see the notes after them.", "structure": {"cell": {"a": 5.113, "c": 10.132}, "sites": [["Mn", "2c", "1/3", "2/3", 0.25], ["Am", "2b", 0, 0, 0], ["Sb", "2d", "2/3", "1/3", 0.25], ["O", "12i", 0.0099, 0.3724, 0.1435]], "relaxed_in": "r²SCAN+U (U = 1.7 eV on Mn)", "before_relaxation": {"source": "a guess, made by putting other elements into another crystal's structure, with its cell estimated from like compounds, by learned potentials and a fit to DFT's volumes", "space_group": "P-31c", "cell": {"a": 5.059, "c": 10.083}, "sites": [["Mn", "2c", "1/3", "2/3", 0.25], ["Am", "2b", 0, 0, 0], ["Sb", "2d", "2/3", "1/3", 0.25], ["O", "12i", 0.0113, 0.3735, 0.1442]]}}, "values": {"formation_energy_eV_per_atom": -2.265, "energy_above_hull_meV_per_atom": 18, "band_gap_eV": 0.32, "gap_is_direct": false, "least_direct_gap_eV": 0.39, "density_g_per_cm3": 7.47, "volume_Å3_per_atom": 12.74, "magnetic_order": "ferromagnetic", "kind_of_order_is_decided_in_this_method": true, "net_moment_μB_per_formula_unit": 9.0, "formation_energy_with_spin_orbit_eV_per_atom": -2.275, "band_gap_with_spin_orbit_eV": 0.18, "dimensions_of_bonding": 3, "is_polar": false, "nearest_neighbours_Å": {"Mn–O": 1.92, "Sb–O": 1.98, "Am–O": 2.38}, "neighbours": {"Mn": "6 O at 1.92 Å [MnO₆ octahedron, angles 83 to 94°]", "Am": "6 O at 2.38 Å [AmO₆ octahedron, angles 86 to 94°]", "Sb": "6 O at 1.98 Å [SbO₆ octahedron, angles 80 to 94°]", "O": "1 Mn at 1.92 Å, 1 Sb at 1.98 Å (Mn–O–Sb 98°) and 1 Am at 2.38 Å"}, "shortest_distances_of_other_pairs_Å": {"Mn–Sb": 2.95, "Mn–Am": 3.89, "Am–Sb": 3.89}, "lowest_mixture_of_other_formulas": [{"formula": "MnSbO4", "space_group": "Cmmm", "share_of_atoms": 0.667, "formation_energy_eV_per_atom": -1.83, "structure_is_by_analogy": true}, {"formula": "AmO2", "space_group": "Fm-3m", "share_of_atoms": 0.333, "formation_energy_eV_per_atom": -3.191}], "energy_above_that_mixture_meV_per_atom": 18}, "notes_on_the_results": {"notes": ["Through its 6 O, Mn shares edges with 3 Sb, and corners with 6 Am. Through its 6 O, Am shares corners with 6 Mn and 6 Sb. Through its 6 O, Sb shares edges with 3 Mn, and corners with 6 Am.", "The formation energy is relative to Mn's fitted energy, distorted double hcp Am (antiferromagnetic in r²SCAN, unlike the real metal), rhombohedral Sb and O₂'s fitted energy.", "The relaxed crystal is itself among the listed phases, one built by analogy with a form of CeMnSbO₆.", "A distortion to a lower symmetry strains the crystal by up to 0.8% and shifts atoms by up to 0.03 Å, which is averaged out in the structure that is given. Before that averaging, Am has 6 O (2 at 2.34, 2 at 2.38 and 2 at 2.41 Å).", "Occupations of the d shells' natural orbitals, out of 1 for each spin, with U = 1.7 eV on Mn: Mn, majority 0.99 × 3, 0.52 × 2 and minority 0.31, 0.30, 0.11 × 2, 0.10.", "The electrons with a U may settle in several states, and this is the lowest that a search found in this cell.", "The band gap is indirect, from a point near k = (0.28, −0.14, 0.47) to a point near k = (0.34, 0.33, 0.27). Both edges of the gap belong to the majority spin. The least direct gap within one spin lies at a point near k = (0.34, 0.31, 0.22). r²SCAN puts the filled 5f levels of americium too high and the empty ones too low, so the real gap may be much wider than r²SCAN's, as it was by 1.5 to 2 eV in our tests of three dioxides. Here k is in the reciprocal axes of the conventional cell."]}, "run_times": {"relaxation_and_ground_state": ["r²SCAN+U single point, 22 runs (18 atoms, spin-polarised): from 16 s (24 k-points, light settings) to 3.2 min (48 k-points) on 4 vCPUs, summing to 27 min.", "r²SCAN+U single point, 42 runs (spin-polarised): from 16 s (18 atoms, 108 k-points, light settings) to 12 min (72 atoms, 48 k-points) on 16 vCPUs, summing to 67 min.", "r²SCAN+U single point (36 atoms, 128 k-points, spin-polarised): 27 min on 32 vCPUs (Intel Xeon).", "r²SCAN+U search for the lowest filling of the orbitals, 3 runs (18 atoms, 12 k-points, spin-polarised, light settings): 38 s to 2.0 min each on 4 vCPUs, summing to 4.2 min.", "r²SCAN+U relaxation, 15 runs (spin-polarised): from 47 s (18 atoms, 256 k-points, 2 steps) to 19 min (72 atoms, 24 k-points, 7 steps) on 16 vCPUs, summing to 1.8 h.", "r²SCAN+U single point, with its SCF unconverged (36 atoms, 128 k-points, spin-polarised): 7.0 min on 16 vCPUs (AMD EPYC).", "r²SCAN+U single point with band energies, 4 runs (18 atoms, spin-polarised): from 30 s (60 k-points, bands at 19 k-points) to 70 s (180 k-points, bands at 153 k-points) on 16 vCPUs, summing to 3.5 min.", "r²SCAN+U+SOC single point with band energies, 2 runs (18 atoms, 60 k-points): 3.6 min (bands at 19 k-points) and 11 min (with a search for the band edges over many further k-points) on 16 vCPUs (AMD EPYC).", "Together these used 69 vCPU-hours."]}}